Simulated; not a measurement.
{"formula": "Sr4PtAu", "space_group": "P4/mmm", "property": "optical response and colour of a metal", "method": {"name": "r²SCAN", "program": "dft", "known_error": "In our tests on 21 metals, its reflectance near 633 nm missed the measured one by 4 percentage points in the median, but by 19 to 28 in copper, TiN and AuAl₂, and in an earlier test by 38 in VN."}, "notes": ["The spectrum is that of independent particles, without local fields or spin–orbit coupling. The free electrons' damping isn't calculated, but taken as 0.1 eV. The transitions between bands are smeared by 0.1 eV, and their lifetimes, which would smooth peaks and dips, are left out.", "A reflectance is a flat surface's at normal incidence, and the colour is that of its mirror reflection in daylight. They and ε are means over polarisations. The film is free-standing and has that mean ε, and the sunlight is AM1.5G. The sphere is far smaller than the wavelength, and a value for a range is a mean over photon energy. The dip is the lowest clear local minimum from 390 to 750 nm, and its place is only rough.", "The lowest plasmon is taken as the first energy at which ε₁ rises through zero with an ε₂ under 2, or under 5 if that zero is sharp. The strongest peak of energy loss can lie far higher. Over 8 eV ε₁ often grazes zero, so the plasmon can be many eV wide, and another zero could have counted. Its energy hasn't been tested against measurement."], "structure": {"cell": {"a": 5.291, "c": 7.506}, "sites": [["Sr", "4i", 0, 0.5, 0.2426], ["Pt", "1a", 0, 0, 0], ["Au", "1d", 0.5, 0.5, 0.5]], "relaxed_in": "r²SCAN", "starting_structure": "a calculated one from the Alexandria database"}, "values": {"unscreened_plasma_energy_of_free_electrons_eV": 3.06, "polarisation_of_plasmon_and_onset": "none, as they are those of the mean ε", "lowest_plasmon_eV": 9.74, "interband_onset_eV": null, "reflectance_percent": {"450 nm": 51, "550 nm": 78, "633 nm": 69, "650 nm": 68}, "permittivity_at_633_nm": {"ε1": -12, "ε2": 14}, "dip_in_reflectance": {"wavelength_nm": 390, "reflectance_percent": 19}, "interband_ε2": {"0.5 eV": 16, "0.75 eV": 22, "1 eV": 23, "1.25 eV": 23, "1.5 eV": 25, "2 eV": 12, "3 eV": 2.3, "5 eV": 5.0}, "plasmonic_quality_−ε1/ε2_at_633_nm": 0.88, "colour_CIELAB": {"L*": 90, "a*": -15, "b*": 19, "C*": 24}, "sunlight_absorbed_by_an_opaque_piece_percent": 40, "daylight_through_a_10_nm_film_percent": 48, "width_of_hyperbolic_range_eV": 0.0, "absorption_of_a_small_sphere_in_water_um2_per_um3": {"400 to 700 nm": 51, "700 to 1350 nm": 5.7}, "mean_interband_ε2_from_800_to_2500_nm": 22}, "ground_state": {"method": "r²SCAN", "program": "dft", "energy_above_hull_meV_per_atom": 39, "magnetic_order": "none"}, "notes_on_the_results": {"notes": ["The free electrons' plasma energy is 3.06 eV (3.0 across c and 3.1 along c). The mean ε₁ first rises through zero at 0.62 eV, but with an ε₂ of 22 that is too damped to count as a plasmon. The lowest zero that is sharp, or has little loss, is the plasmon at 9.74 eV.", "Up to 8 eV, the mean ε₂ of the transitions between bands has local peaks of 25 at 1.4 eV, 4.0 at 3.4 eV, 8.1 at 5.4 eV and 2.8 at 7.0 eV. It is already over 1 at 0.3 eV, the lowest energy that is looked at, so no onset is given. A clear window, in which it stays under 1 just above the plasmon, is looked for only where the plasmon lies under 5 eV.", "Between 0.5 and 5 eV, a small sphere of it in water absorbs with its most prominent peak at 2.61 eV, where its cross-section for each volume is 202 μm² per μm³ and ε is −3.4 + 1.3i. The sphere's plasmon needs ε₁ near −3.5 and a small ε₂.", "From 6.79 eV to 6.99 eV, ε₁ is negative for one polarisation and positive for another, and that is the widest of several such stretches. But to count as hyperbolic it has to be larger in size than ε₂ in both, and no such range is 0.05 eV wide. Within that stretch it comes nearest at 6.94 eV, where ε is −0.09 + 2.7i across c and 0.11 + 2.6i along c."]}, "run_times": {"this_property": ["r²SCAN single point with independent-particle optics (6 atoms, 256 k-points, 122 bands, k·p interpolation between the k-points): 54 s on 4 vCPUs (AMD EPYC)."]}}